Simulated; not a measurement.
{"subject": "Segregation of O as an interstitial to the (103)[010] symmetric tilt boundary of WSi2 (C11b)", "series": ["Guests as interstitials at the (103)[010] symmetric tilt boundary of WSi2 (C11b), in which the guest changes", "O as an interstitial at the grain boundaries of WSi2 (C11b), in which the boundary changes"], "method": "Plane-wave PAW r²SCAN, at a cutoff of 540 eV, with no spin–orbit coupling, zero-point energy or entropy. The periodic cell has 210 sites and one guest for every 1.00 nm² of the boundary, 10.1 Å from its images. Its size is fixed, and its second boundary, whose atoms are held, is 14.2 Å away. The learned potential PET-MAD proposed forms at the boundary from 66 starts. r²SCAN relaxed 9 of those forms, mostly the likeliest to be lowest. The perfect crystal, in a cell of 81 sites, was searched likewise. Throughout, the perfect crystal included, the guest is an added atom. It may prefer another sort of site, which isn't compared here. A guest beside a vacancy wasn't tried, and a large one may lie lower there. Relaxations ran to 0.015 eV/Å, looser than the program's default, on 4 k-points with a Gaussian smearing of 0.25 eV. Each energy is a single point on 19 k-points, at a smearing of 0.15 eV, with a search for lower electronic states, extrapolated to no smearing. In those the program solves a few k-points and interpolates to the rest, which isn't its default, and the search's trials take a coarser mesh. The other cells' meshes are about as dense. The other methods are such single points on r²SCAN's lowest structures, scaled to their own volume of WSi2: PBEsol (510 eV, lengths × 0.9988) and RPBE (510 eV, lengths × 1.011). Neighbours are an element's atoms up to 1.25 times as far as its nearest. A segregation energy is a form's energy less that of the guest's lowest form in the perfect crystal, so a negative one means that the boundary binds it. The perfect crystal's lowest form was also relaxed in r²SCAN in a cell of 432 sites. That changes its lowest energy by -0.09 eV in r²SCAN, -0.08 eV in PBEsol and -0.08 eV in RPBE, and the segregation energies count from there. Whether the guest would dissolve or precipitate isn't tested.", "known_errors": "In our tests on 6 cases in conducting compounds, twice the area moved the lowest segregation energy by 0.03 eV on average (3% of the mean size, and at most 0.05 eV), and the change in the work of separation by 0.02 eV on average (2% of the mean size, and at most 0.03 eV). Harder searches on other potentials found a form over 0.05 eV lower, in the bulk or at the boundary, in 1 of 20 random cases, and on the faces in 1 of 20. The wider cells were of NiAl, RuAl and TiN, the searches were in those, ZrN and TaN, and neither had a silicide or an antisite. An added guest in a conducting compound has many forms. In MoSi2 and WSi2 a defect's energy can converge slowly with the cell's size. So a weak binding's sign may differ at a lower coverage. ", "lab_check": "Too few measurements could be compared to pass or fail our segregation energies in conducting compounds. Against the only one, a loosely measured free energy in NiAl, r²SCAN bound the guest too strongly, by 438% of the measured size.", "clean_boundary": {"method": "r²SCAN", "crystal": "C11b", "disorientation_deg": 78.16, "energy_J_m2": 0.89, "excess_volume_A": 0.03, "work_of_separation_J_m2": 4.23, "roomiest_hole_radius_A": 1.75, "roomiest_hole_radius_in_the_bulk_A": 1.74, "repeat_in_coincidence_cells": 1, "found_by": "A search of 1,704 trials on interatomic potentials, ranked by the learned PET-MAD, varied the grains' slide, the boundary's number of atoms and its repeat, at the crystal's composition. r²SCAN relaxed the lowest candidates, and this is the lowest of those that ended soundly, or the simplest that ties with it."}, "in_the_perfect_crystal": [{"form": "interstitial", "r²SCAN": {"nearest_site_of_the_clean_cell_A": 1.66, "guest_to_neighbours_A": {"Si": [1.8, 1.8], "W": [2.04, 2.04]}, "guest_Voronoi_volume_A3": 8.8, "largest_move_of_the_host_A": 0.23, "guest_Bader_charge_e": -1.68}}, {"form": "interstitial", "r²SCAN": {"nearest_site_of_the_clean_cell_A": 1.21, "guest_to_neighbours_A": {"Si": [1.59, 1.73], "W": [1.98]}, "guest_Voronoi_volume_A3": 9.4, "largest_move_of_the_host_A": 0.43, "guest_Bader_charge_e": -1.73, "above_the_lowest_eV": 0.15}}], "at_the_boundary": [{"form": "interstitial, 0.7 Å from the plane", "such_places_per_nm2": 20.09, "r²SCAN": {"nearest_site_of_the_clean_cell_A": 1.18, "guest_to_neighbours_A": {"Si": [1.67, 1.89, 1.92], "W": [2.05]}, "guest_Voronoi_volume_A3": 9.3, "largest_move_of_the_host_A": 0.55, "guest_Bader_charge_e": -1.75, "segregation_energy_eV": -1.46}}, {"form": "interstitial, 1.1 Å from the plane", "such_places_per_nm2": 10.05, "r²SCAN": {"nearest_site_of_the_clean_cell_A": 1.47, "guest_to_neighbours_A": {"Si": [1.71, 1.92], "W": [2.12, 2.12]}, "guest_Voronoi_volume_A3": 9.2, "largest_move_of_the_host_A": 0.27, "guest_Bader_charge_e": -1.65, "segregation_energy_eV": -1.14}}, {"form": "interstitial, on the plane", "such_places_per_nm2": 10.05, "r²SCAN": {"nearest_site_of_the_clean_cell_A": 1.16, "guest_to_neighbours_A": {"Si": [1.63, 1.71]}, "guest_Voronoi_volume_A3": 9.7, "largest_move_of_the_host_A": 0.62, "guest_Bader_charge_e": -1.71, "segregation_energy_eV": -1.13}}, {"form": "interstitial, 3.4 Å from the plane", "such_places_per_nm2": 10.05, "r²SCAN": {"nearest_site_of_the_clean_cell_A": 1.44, "guest_to_neighbours_A": {"Si": [1.69, 1.92, 1.92], "W": [2.06]}, "guest_Voronoi_volume_A3": 9.6, "largest_move_of_the_host_A": 0.65, "guest_Bader_charge_e": -1.73, "segregation_energy_eV": -0.92}}, {"form": "interstitial, 0.6 Å from the plane", "such_places_per_nm2": 10.05, "r²SCAN": {"nearest_site_of_the_clean_cell_A": 1.48, "guest_to_neighbours_A": {"Si": [1.73, 1.85, 1.85], "W": [2.04]}, "guest_Voronoi_volume_A3": 9.0, "largest_move_of_the_host_A": 0.33, "guest_Bader_charge_e": -1.78, "segregation_energy_eV": -0.8}}], "lowest_form": {"segregation_energy_eV": {"r²SCAN": -1.46, "PBEsol": -1.27, "RPBE": -1.28}, "agreement": "The methods agree on the sign. In r²SCAN, PBEsol and RPBE the boundary binds the guest. They span 0.19 eV, or 13% of the largest."}, "cohesion": {"method": "The cell is parted at the weakest cut that was found for the clean boundary (others may be as weak) by 13 Å of vacuum, with a dipole correction, and relaxed. The change in the work of separation is the guest's energy on the faces less that in its lowest form at the boundary (Rice and Wang's measure), so a positive one strengthens it and a negative one embrittles it. This is ideal brittle parting, with no plasticity, and it matters only as far as the guest gathers there. r²SCAN relaxed 4 of the potential's forms on the faces.", "lab_check": "Too few measurements could be compared to pass or fail our changes to cohesion in conducting compounds. r²SCAN had the right sign for 0 of 2 guests that mechanical tests find to strengthen NiAl's boundaries, or for 2 of 2 with the guest left where the cut finds it. No other compound was checked.", "with_the_guest_in_its_lowest_form_on_or_just_under_either_face": {"form": "added, 0.9 Å beyond the outermost plane of a face that ends in Si and W", "r²SCAN": {"guest_to_neighbours_A": {"Si": [1.68], "W": [2.16, 2.16]}, "largest_move_of_the_host_A": 0.48, "guest_Bader_charge_e": -1.45, "change_in_work_function_eV": -0.06, "segregation_energy_eV": -4.91}, "change_in_work_of_separation_eV_per_guest": {"r²SCAN": -3.45, "PBEsol": -3.28, "RPBE": -3.32}, "at_this_coverage": {"r²SCAN": {"J_m2": -0.56, "percent_of_the_clean_work": -13.1}}, "agreement": "The methods agree on the sign. In r²SCAN, PBEsol and RPBE it lowers the work of separation of the boundary. They span 0.17 eV, or 5% of the largest."}, "with_the_guest_left_where_that_cut_finds_it": {"form": "added, 0.9 Å beyond the outermost plane of a face that ends in Si and W", "r²SCAN": {"guest_to_neighbours_A": {"Si": [1.68], "W": [2.16, 2.16]}, "largest_move_of_the_host_A": 0.48, "guest_Bader_charge_e": -1.45, "change_in_work_function_eV": -0.06, "segregation_energy_eV": -4.91}, "change_in_work_of_separation_eV_per_guest": {"r²SCAN": -3.45, "PBEsol": -3.28, "RPBE": -3.33}, "at_this_coverage": {"r²SCAN": {"J_m2": -0.56, "percent_of_the_clean_work": -13.1}}, "agreement": "The methods agree on the sign. In r²SCAN, PBEsol and RPBE it lowers the work of this parting, which isn't the easiest. They span 0.17 eV, or 5% of the largest."}}, "structure": {"about": "The lowest form at the boundary, relaxed in r²SCAN, in Å, from the guest outwards. The boundary is normal to z.", "cell": [[8.029, -6.199, 0.0], [8.029, 6.199, 0.0], [0.0, 0.0, 28.349]], "atoms": "O 0.00 0.00 0.00; Si -0.74 0.91 -1.18; Si 0.95 -1.47 -0.71; Si 0.99 1.03 1.29; W -0.76 -1.19 1.49; Si 2.54 0.66 -0.72; Si -2.33 -1.52 -0.73; Si -2.33 1.01 1.35; W 0.96 2.78 -0.76; W 2.54 -1.07 1.35; W -0.76 -1.00 -2.83; Si 0.96 1.05 -2.82; Si -0.67 3.06 1.28; Si 0.91 -3.12 1.31; Si 0.91 -0.64 3.33; W -2.32 2.70 -0.73; W -0.68 -3.51 -0.72; W -0.68 1.41 3.31; W 2.48 -1.02 -2.76; Si -2.43 1.04 -2.86; Si -3.91 0.62 -0.74; Si -2.30 -3.13 1.34; Si -2.31 -0.67 3.36; Si 2.53 3.11 1.30; Si 0.88 -3.08 -2.76; W -3.91 -1.05 1.30; Si -0.71 3.17 -2.80; W 2.52 -3.53 -0.73; W 2.53 1.42 3.34; Si -0.70 -2.75 3.40; Si 4.11 -1.48 -0.72; Si 4.13 1.00 1.31; Si -2.32 -3.08 -2.76; Si -0.70 4.73 -0.73; Si 2.51 3.13 -2.78; Si 0.91 3.48 3.34; Si 0.88 -0.59 -4.80; W -3.94 -1.02 -2.80; W 4.13 2.68 -0.73; Si 2.52 -2.73 3.36; Si 4.12 1.04 -2.77; W -0.72 1.47 -4.81; Si -3.91 3.08 1.31; W -3.90 1.42 3.34; Si -2.29 3.48 3.34; Si 4.13 -0.64 3.35; Si -2.33 -0.60 -4.81; W 0.92 5.16 1.33; Si -0.69 -5.20 1.31; Si -0.70 -0.23 5.37; Si -0.72 -2.68 -4.81; W 2.50 1.46 -4.80; Si 0.91 1.85 5.34; Si -5.51 -1.46 -0.74; Si -3.94 3.14 -2.77; Si -5.52 1.00 1.30; Si 5.73 0.63 -0.73; Si -3.91 -2.72 3.35; Si -0.71 -5.16 -2.76; W 0.92 -4.78 3.35; W 0.92 -2.29 5.38; Si 2.52 -0.23 5.37; W 0.88 5.19 -2.80; W 5.74 -1.05 1.32; Si 2.49 -2.67 -4.80; Si 0.89 3.53 -4.82; Si -2.30 1.85 5.34; Si -5.55 1.04 -2.77; W -2.32 -2.29 5.39; Si 4.10 -0.59 -4.79; W -3.94 1.47 -4.81; Si -2.33 3.53 -4.82; W 5.70 -1.02 -2.79; Si -5.51 -0.63 3.33; Si -0.69 5.56 3.33; Si -3.91 -0.23 5.37; W -0.69 3.91 5.35; Si -3.93 -2.68 -4.81; W 5.72 1.40 3.35; W 0.89 -4.73 -4.80; Si -0.72 -0.18 -6.83; Si -0.70 -4.35 5.36; Si 4.12 1.85 5.35; W 2.51 3.91 5.36; Si 0.89 1.90 -6.81; W 4.13 -2.29 5.36; Si -7.13 0.63 -0.73; W 0.89 -2.24 -6.82; Si 2.49 -0.18 -6.83; Si -5.54 -0.59 -4.80; Si -0.72 5.61 -4.80; W 0.91 0.21 7.38; Si -2.32 1.90 -6.82; W -2.33 -2.24 -6.83; W 5.71 1.46 -4.80; Si -0.70 -1.85 7.38; W -2.30 0.21 7.38; Si -0.69 2.27 7.39; Si 5.73 -0.23 5.37; Si -3.93 -0.18 -6.84; Si -5.52 1.85 5.36; W -0.72 3.96 -6.82; Si 2.52 -1.85 7.37; Si -0.72 -4.30 -6.81; Si 2.51 2.27 7.39; Si 4.11 1.90 -6.82; W 4.10 -2.24 -6.82; W 2.50 3.95 -6.83; Si 0.91 -3.93 7.39; W 4.12 0.21 7.38; Si -3.91 -1.85 7.38; Si 0.91 4.35 7.37; Si -3.90 2.27 7.39; Si -2.30 -3.93 7.40; Si -2.30 4.35 7.37; W 0.89 0.24 -8.84; Si 5.70 -0.19 -6.83; Si -7.12 -0.23 5.37; Si -5.55 1.90 -6.82; Si -0.72 -1.81 -8.83; W -2.32 0.24 -8.84; Si -0.72 2.31 -8.85; W -5.51 0.21 7.38; Si 2.49 -1.81 -8.83; Si -0.70 0.65 9.39; Si 2.49 2.30 -8.85; Si 0.91 -1.44 9.40; Si 0.89 -3.89 -8.85; Si 2.52 0.65 9.39; W 4.10 0.24 -8.84; Si -2.30 -1.44 9.41; W 0.91 2.71 9.40; Si -3.93 -1.82 -8.84; Si -7.14 -0.18 -6.83; Si 0.89 4.38 -8.83; Si -2.32 -3.90 -8.85; Si -3.93 2.30 -8.85; W -2.30 2.71 9.40; W -0.70 -3.49 9.40; Si -2.32 4.38 -8.83; Si -3.91 0.65 9.39; W 2.52 -3.49 9.40; Si 4.12 -1.44 9.40; W 7.33 0.20 7.38; W -5.54 0.24 -8.84; Si -0.70 4.76 9.40; W 4.12 2.71 9.40; Si -0.72 0.67 -10.85; Si 0.89 -1.41 -10.86; Si -5.52 -1.44 9.41; Si 5.73 0.65 9.39; Si 2.49 0.67 -10.85; Si -2.32 -1.41 -10.86; W 0.89 2.73 -10.86; W -0.72 -3.47 -10.86; W -2.32 2.73 -10.86; W 7.31 0.24 -8.84; W -0.69 -1.00 11.41; Si 0.91 1.06 11.42; Si -3.93 0.67 -10.85; W 2.49 -3.47 -10.86; Si 4.10 -1.41 -10.86; Si -2.30 1.06 11.42; W 2.52 -1.00 11.41; Si -7.12 0.65 9.39; Si 0.91 -3.06 11.42; Si -0.70 3.14 11.42; Si -0.72 4.79 -10.86; W 4.10 2.73 -10.86; Si -2.30 -3.06 11.42; W -3.90 -1.00 11.41; Si 2.51 3.14 11.42; Si 4.12 1.06 11.42; Si -5.53 -1.41 -10.86; Si 5.71 0.67 -10.85; Si -3.91 3.14 11.42; Si -0.70 -5.14 11.42; W 0.91 5.19 11.41; Si -5.52 1.06 11.42; W 5.73 -1.00 11.41; W -0.72 -0.99 -12.87; Si 0.89 1.07 -12.88; Si -7.14 0.67 -10.85; Si -2.32 1.07 -12.88; W 2.49 -0.99 -12.86; Si 0.89 -3.04 -12.88; Si -0.72 3.15 -12.88; Si -2.32 -3.05 -12.88; Si 0.90 -0.53 13.45; W -3.94 -0.99 -12.87; Si 2.50 3.15 -12.88; W -0.71 1.49 13.45; Si 4.10 1.07 -12.88; Si -2.31 -0.53 13.45; Si -0.71 -2.66 13.45; W 2.51 1.49 13.45; Si -3.93 3.15 -12.88; Si -0.72 -5.13 -12.88; W 0.88 5.21 -12.86; Si 0.90 3.54 13.45; Si 2.51 -2.66 13.45; Si -5.53 1.07 -12.88; Si 4.11 -0.53 13.45; W -3.92 1.49 13.45; Si -2.31 3.54 13.45; W 5.70 -0.99 -12.87; Si -3.92 -2.66 13.45; W 0.90 -4.71 13.45; Si -5.52 -0.53 13.45; W 5.72 1.49 13.45; Si 7.32 -0.53 13.45"}, "run_times": ["relaxations with the learned potential PET-MAD, which propose the guest's sites, 3 runs (81 to 210 atoms): 184 to 533 s each on 16 vCPUs (AMD EPYC).", "r²SCAN relaxation, 10 runs (81 to 82 atoms): 77 to 500 s each on 8 vCPUs (AMD EPYC, Intel Xeon).", "r²SCAN single point, with a search for lower electronic states, in the DFT code, 5 runs (81 to 82 atoms): 323 to 414 s each on 8 vCPUs (AMD EPYC, Intel Xeon).", "PBEsol stresses of the perfect crystal, for its lattice, in the DFT code (3 atoms): 22 s on 16 vCPUs (AMD EPYC).", "PBEsol single point, with a search for lower electronic states, in the DFT code, 4 runs (81 to 82 atoms): 160 to 275 s each on 8 vCPUs (AMD EPYC, Intel Xeon).", "RPBE stresses of the perfect crystal, for its lattice, in the DFT code (3 atoms): 25 s on 16 vCPUs (AMD EPYC).", "RPBE single point, with a search for lower electronic states, in the DFT code, 4 runs (81 to 82 atoms): 122 to 295 s each on 8 vCPUs (AMD EPYC, Intel Xeon).", "r²SCAN relaxation, 14 runs (210 to 211 atoms): 229 to 532 s each on 16 vCPUs (AMD EPYC, Intel Xeon).", "r²SCAN single point, with a search for lower electronic states, in the DFT code, in which at least one calculation stopped for want of memory (210 atoms): 1,237 s on 16 vCPUs (AMD EPYC).", "r²SCAN single point, with a search for lower electronic states, in the DFT code (210 atoms): 617 s on 32 vCPUs (AMD EPYC).", "r²SCAN relaxation, 11 runs (210 to 211 atoms): 14 to 27 s each on one H200.", "r²SCAN single point, with a search for lower electronic states, in the DFT code, 9 runs (210 to 211 atoms): 42 to 84 s each on one H200.", "PBEsol single point, with a search for lower electronic states, in the DFT code, 5 runs (210 to 211 atoms): 24 to 50 s each on one H200.", "RPBE single point, with a search for lower electronic states, in the DFT code, 5 runs (210 to 211 atoms): 27 to 48 s each on one H200.", "r²SCAN relaxation (433 atoms): 20 s on one H100.", "r²SCAN single point, with a search for lower electronic states, in the DFT code, 2 runs (432 to 433 atoms): 66 to 78 s each on one H100.", "PBEsol single point, with a search for lower electronic states, in the DFT code, 2 runs (432 to 433 atoms): 27 to 41 s each on one H100.", "RPBE single point, with a search for lower electronic states, in the DFT code, 2 runs (432 to 433 atoms): 32 to 44 s each on one H100."]}